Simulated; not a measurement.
{"material": "amorphous SiO₂/largely crystalline HfO₂ with an oxide layer of 75% Dy and 25% Ta", "family": "dipole layers between amorphous silica and largely crystalline hafnia", "design": {"dopant": "Dy", "codopant": "Ta", "share": 25}, "added_cations_1e14_per_cm2": {"Dy": 5.44, "Ta": 1.81}, "method": "Learned potentials made this structure. NEP89 quenched the two films, and PET-MAD relaxed them, and then, with every mass set to 25 u, melted the middle of the stack at 5000 K, held it at 3200 K for 4.5 ps, cooled it to 1400 K in 9 ps and then to 100 K, and relaxed it. r²SCAN in our DFT code at 500 eV (PAW, Γ point, dipole correction) then relaxed it for up to 12 steps, towards 0.12 eV/Å. Atoms tagged 0 stayed where the potentials put them, and those tagged 2 moved as one body. The undoped stacks' and crystalline oxides' values were calculated beforehand in our DFT code, with the same PAW files. A threshold shift is the vacuum step of a blank, which is the same stack with a layer of HfO₂, less this stack's. The learned potential is poor for open 4f shells, so it melted Y in place of Dy, and only the DFT relaxation tells the two apart. There Dy is trivalent, with its 4f electrons held in the core, so their levels are left out of the gap.", "check_against_measurements": "This method missed its check: for six elements, differences between mean shifts were 0.32 V off, where 0.25 was allowed and predicting no change gives 0.44. That supports a large change's direction, and not its size. The other quantities are unchecked. Measured with Dy alone, in other stacks: about −0.25 V from a 1 nm cap, of which an unknown share reached the interface (Van Elshocht et al., Journal of Vacuum Science and Technology B 27, 209, 2009).", "limits": "There is no silicon channel, gate metal or fixed charge, and the layer was put at the interface by hand. The potentials have no explicit long-range electrostatics. PET-MAD's energies favour large dipoles more than r²SCAN's do, so it probably exaggerates differences between layers. The slab's free faces can set its gap. The melt's height is fixed by an assumed volume for each oxide, which the added thickness mostly repeats.", "note": "This is one small glass. Its step scatters from glass to glass by 0.6 to 1.2 V, depending on the layer, so only the mean of many is a prediction. A state's shares are as our DFT code divides it among the atoms, and another division would give other shares.", "caution": "Some of these results are doubtful; see the notes after them.", "zero_of_the_shifts": "The blank only adds HfO₂ to HfO₂, which should shift nothing, yet its vacuum step lies 0.26 ± 0.05 V from that of the stack with no layer, for an unknown cause. So the zero of these shifts is unsure by about that much, and those from the blank were mostly more negative than the measured ones.", "threshold_shift_of_all_cells_V": {"mean": -0.302, "standard_error": 0.072, "cells": 127, "mean_from_the_stack_with_no_layer": -0.039}, "r2SCAN": {"vacuum_step_hafnia_less_silica_eV": -1.657, "slab_gap_eV": 4.183, "highest_filled_state_shares": {"O": 0.96, "Si": 0.01, "Hf": 0.01, "Ta": 0.01, "Dy": 0.01}, "lowest_empty_state_shares": {"O": 0.4, "Si": 0.0, "Hf": 0.6, "Ta": 0.0, "Dy": 0.0}, "threshold_shift_V": 0.741, "largest_force_left_eV_per_angstrom": 0.071, "dopants": {"Dy": {"effective_coordination_number": 5.16, "oxygen_bond_angstrom": 2.263, "share_of_its_oxygens_on_Si": 0.35, "share_of_its_oxygens_on_Hf": 0.62}, "Ta": {"effective_coordination_number": 4.58, "oxygen_bond_angstrom": 1.924, "share_of_its_oxygens_on_Si": 0.3, "share_of_its_oxygens_on_Hf": 0.2}}, "Si_O_Si_bridges": 43, "oxygens_on_one_Si": 10, "O_O_bonds": 0}, "structure_from_the_learned_potentials": {"cell_angstrom": [10.5, 10.5, 30.0], "elements": "O O O O O O O O O O Si O O Si O Si O Si Si Si O O Si O Si Si O O O O O O O O O Si Si Si Si O O O O Si Si Si Si O O O O O O Si O Si Si Si O Si Si O O O Si O O O O O O O O O Hf O O Hf O O O O Hf Hf O Hf Hf O O O O O O O Hf Hf Hf O O O Hf O O O O Hf O O O O O Hf Hf O O O O Hf O O O Hf Hf O O Hf Hf O O O Hf O Hf O O Hf Hf O Hf O Hf O O O Ta O O O O O O O Ta O O O Dy Dy Dy O O Dy Dy O O Dy", "tags": "1111110101100110011011001100011111101000000011001010110101000101010000002122121222221111211211111221122111122212122222112121221122222111112122111111111111111111111111", "positions_angstrom": [[10.222, 7.221, 16.454], [3.634, 6.728, 12.779], [9.387, 10.26, 11.174], [1.304, 0.433, 10.249], [9.884, 4.394, 11.123], [7.913, 9.186, 15.762], [4.453, 9.65, 7.055], [9.49, 0.702, 13.818], [8.537, 1.467, 6.606], [9.04, 6.764, 11.334], [3.361, 5.333, 11.972], [7.376, 3.233, 5.293], [0.946, 4.693, 7.295], [3.866, 2.379, 12.508], [5.832, 10.365, 10.708], [6.876, 3.673, 9.217], [5.668, 2.308, 6.818], [5.725, 0.05, 12.282], [1.708, 1.985, 10.523], [7.638, 4.477, 6.334], [7.508, 4.759, 10.237], [6.95, 2.126, 9.759], [7.037, 1.801, 6.078], [3.736, 7.984, 9.114], [7.55, 9.151, 17.342], [10.351, 10.294, 9.855], [4.227, 7.091, 6.707], [0.634, 2.072, 6.887], [2.06, 8.692, 7.188], [9.061, 8.638, 13.143], [2.955, 1.627, 13.597], [3.903, 5.638, 10.458], [7.213, 10.455, 12.976], [0.822, 2.49, 11.784], [0.116, 4.098, 13.766], [10.15, 5.696, 7.319], [9.427, 7.083, 12.909], [1.544, 3.213, 7.624], [5.978, 0.838, 9.466], [6.539, 0.26, 5.702], [0.088, 8.867, 9.021], [5.784, 6.479, 8.684], [7.687, 3.846, 7.832], [4.573, 2.698, 7.944], [4.92, 7.747, 12.677], [4.729, 6.906, 9.852], [0.469, 8.68, 7.439], [9.09, 5.178, 6.194], [5.47, 7.57, 11.138], [5.279, 3.87, 8.859], [5.3, 1.583, 12.602], [10.352, 9.984, 6.663], [3.237, 2.118, 11.038], [8.885, 10.185, 12.744], [9.738, 0.863, 8.793], [0.522, 4.032, 12.203], [5.798, 6.813, 7.076], [8.991, 5.466, 10.342], [4.536, 1.378, 8.9], [9.944, 0.983, 7.193], [3.575, 8.362, 7.525], [8.649, 6.172, 14.009], [6.461, 5.6, 6.248], [6.73, 7.731, 17.479], [6.073, 9.755, 6.918], [1.403, 7.85, 18.78], [9.519, 5.755, 8.812], [6.605, 8.215, 6.766], [3.15, 3.108, 7.284], [6.627, 10.364, 8.334], [1.504, 2.949, 9.212], [10.481, 7.232, 6.922], [4.675, 1.38, 22.889], [9.656, 4.544, 16.263], [1.173, 8.102, 24.279], [1.17, 9.355, 22.696], [1.142, 10.366, 18.946], [6.422, 5.517, 23.178], [2.888, 10.424, 21.011], [1.175, 6.63, 22.891], [6.421, 4.142, 24.649], [8.169, 9.357, 22.696], [9.922, 5.519, 23.179], [4.674, 2.85, 24.28], [2.944, 5.011, 21.007], [0.974, 4.01, 20.621], [10.02, 1.396, 19.211], [9.885, 5.312, 20.98], [8.172, 6.633, 22.889], [7.972, 2.506, 15.674], [9.85, 2.758, 20.914], [1.176, 4.104, 22.699], [4.601, 10.347, 19.059], [6.283, 10.448, 21.054], [2.822, 6.502, 19.451], [1.128, 9.056, 20.574], [2.882, 1.038, 19.16], [2.924, 1.702, 24.706], [2.922, 4.143, 24.657], [10.068, 0.017, 21.01], [8.282, 4.001, 20.499], [9.918, 1.704, 24.706], [2.924, 6.954, 24.707], [6.395, 5.38, 20.946], [4.91, 1.884, 15.426], [6.218, 6.522, 19.044], [9.857, 8.015, 20.545], [6.422, 9.394, 24.654], [8.173, 1.385, 22.88], [4.673, 6.632, 22.887], [2.825, 7.832, 20.957], [9.92, 0.268, 23.18], [4.87, 3.98, 20.64], [6.421, 6.951, 24.706], [9.922, 6.953, 24.705], [4.679, 9.356, 22.694], [4.67, 4.105, 22.698], [2.922, 0.268, 23.179], [4.571, 5.07, 18.879], [3.428, 1.83, 17.427], [1.172, 1.38, 22.896], [4.664, 9.058, 20.575], [4.674, 8.101, 24.278], [1.223, 5.246, 19.039], [2.923, 9.394, 24.648], [8.172, 2.852, 24.275], [6.186, 1.216, 19.27], [6.621, 2.825, 20.599], [8.173, 4.109, 22.693], [6.427, 1.7, 24.703], [8.172, 8.102, 24.28], [9.921, 4.145, 24.65], [6.425, 0.265, 23.178], [4.26, 2.262, 19.967], [10.064, 0.967, 17.174], [7.933, 3.886, 17.116], [8.285, 9.365, 20.545], [6.405, 5.107, 16.502], [1.172, 2.853, 24.283], [6.268, 2.768, 17.899], [2.923, 5.515, 23.183], [9.918, 9.395, 24.651], [8.004, 5.449, 18.83], [1.418, 2.41, 19.502], [0.274, 5.82, 15.173], [1.714, 2.612, 15.711], [1.933, 5.579, 15.723], [8.134, 0.647, 19.543], [6.695, 0.026, 17.497], [1.804, 4.967, 11.874], [4.468, 7.612, 19.059], [2.138, 10.2, 15.892], [2.97, 1.325, 15.517], [4.725, 9.402, 12.852], [8.92, 3.097, 18.699], [5.9, 7.358, 13.849], [10.133, 2.328, 15.175], [4.665, 3.679, 16.872], [6.851, 0.787, 15.334], [8.821, 8.916, 18.363], [4.076, 4.004, 12.665], [10.001, 6.62, 18.743], [0.409, 9.422, 16.977], [6.658, 8.056, 20.286], [0.442, 6.846, 13.478], [7.209, 6.947, 15.347]]}, "structure_after_r2SCAN": {"cell_angstrom": [10.5, 10.5, 30.0], "elements": "O O O O O O O O O O Si O O Si O Si O Si Si Si O O Si O Si Si O O O O O O O O O Si Si Si Si O O O O Si Si Si Si O O O O O O Si O Si Si Si O Si Si O O O Si O O O O O O O O O Hf O O Hf O O O O Hf Hf O Hf Hf O O O O O O O Hf Hf Hf O O O Hf O O O O Hf O O O O O Hf Hf O O O O Hf O O O Hf Hf O O Hf Hf O O O Hf O Hf O O Hf Hf O Hf O Hf O O O Ta O O O O O O O Ta O O O Dy Dy Dy O O Dy Dy O O Dy", "tags": "1111110101100110011011001100011111101000000011001010110101000101010000002122121222221111211211111221122111122212122222112121221122222111112122111111111111111111111111", "positions_angstrom": [[9.992, 7.242, 16.247], [3.642, 6.65, 12.778], [9.356, 10.223, 11.136], [1.301, 0.412, 10.243], [9.878, 4.403, 11.1], [7.846, 9.347, 15.566], [4.453, 9.65, 7.055], [9.357, 0.731, 13.722], [8.537, 1.467, 6.606], [9.062, 6.808, 11.239], [3.379, 5.277, 11.932], [7.376, 3.233, 5.293], [0.946, 4.693, 7.295], [3.856, 2.321, 12.469], [5.744, 10.315, 10.652], [6.876, 3.673, 9.217], [5.668, 2.308, 6.818], [5.65, -0.046, 12.22], [1.708, 1.964, 10.501], [7.638, 4.477, 6.334], [7.501, 4.76, 10.238], [6.944, 2.124, 9.778], [7.037, 1.801, 6.078], [3.736, 7.984, 9.114], [7.423, 9.326, 17.122], [10.345, 10.284, 9.843], [4.227, 7.091, 6.707], [0.634, 2.072, 6.887], [2.06, 8.692, 7.188], [9.046, 8.616, 13.133], [2.885, 1.55, 13.488], [3.91, 5.61, 10.428], [7.147, 10.344, 12.869], [0.816, 2.477, 11.755], [0.115, 4.123, 13.704], [10.15, 5.696, 7.319], [9.441, 7.078, 12.809], [1.544, 3.213, 7.624], [5.978, 0.838, 9.466], [6.539, 0.26, 5.702], [0.088, 8.867, 9.021], [5.784, 6.479, 8.684], [7.687, 3.846, 7.832], [4.573, 2.698, 7.944], [4.901, 7.694, 12.658], [4.72, 6.894, 9.837], [0.469, 8.68, 7.439], [9.09, 5.178, 6.194], [5.463, 7.54, 11.127], [5.279, 3.87, 8.859], [5.281, 1.495, 12.607], [10.352, 9.984, 6.663], [3.248, 2.089, 10.99], [8.818, 10.146, 12.684], [9.738, 0.863, 8.793], [0.529, 4.023, 12.149], [5.798, 6.813, 7.076], [8.981, 5.47, 10.317], [4.536, 1.378, 8.9], [9.944, 0.983, 7.193], [3.575, 8.362, 7.525], [8.652, 6.106, 13.832], [6.461, 5.6, 6.248], [6.619, 7.903, 17.266], [6.073, 9.755, 6.918], [1.2, 7.963, 18.495], [9.519, 5.755, 8.812], [6.605, 8.215, 6.766], [3.15, 3.108, 7.284], [6.627, 10.364, 8.334], [1.504, 2.949, 9.212], [10.481, 7.232, 6.922], [4.487, 1.472, 22.611], [9.538, 4.565, 16.103], [0.985, 8.193, 24.0], [0.982, 9.446, 22.417], [0.96, 10.47, 18.706], [6.233, 5.608, 22.9], [2.707, 10.507, 20.741], [0.987, 6.721, 22.612], [6.233, 4.233, 24.37], [7.981, 9.448, 22.417], [9.734, 5.61, 22.9], [4.486, 2.941, 24.002], [2.756, 5.119, 20.726], [0.789, 4.111, 20.35], [9.836, 1.485, 18.997], [9.697, 5.414, 20.706], [7.984, 6.724, 22.61], [7.788, 2.63, 15.437], [9.664, 2.862, 20.671], [0.987, 4.195, 22.42], [4.414, 10.436, 18.773], [6.08, 10.538, 20.78], [2.632, 6.6, 19.149], [0.951, 9.148, 20.309], [2.702, 1.14, 18.922], [2.736, 1.793, 24.428], [2.734, 4.234, 24.378], [9.886, 0.118, 20.746], [8.09, 4.098, 20.24], [9.73, 1.795, 24.427], [2.736, 7.045, 24.428], [6.187, 5.49, 20.656], [4.773, 2.019, 15.273], [6.032, 6.608, 18.726], [9.68, 8.117, 20.313], [6.234, 9.485, 24.376], [7.985, 1.476, 22.602], [4.484, 6.723, 22.609], [2.638, 7.911, 20.664], [9.732, 0.359, 22.901], [4.673, 4.079, 20.359], [6.233, 7.042, 24.427], [9.734, 7.044, 24.426], [4.49, 9.448, 22.415], [4.481, 4.196, 22.419], [2.734, 0.359, 22.9], [4.355, 5.157, 18.586], [3.316, 2.054, 17.272], [0.983, 1.471, 22.617], [4.493, 9.149, 20.286], [4.486, 8.192, 24.0], [1.014, 5.354, 18.785], [2.735, 9.486, 24.369], [7.984, 2.943, 23.996], [5.99, 1.341, 19.008], [6.43, 2.938, 20.343], [7.984, 4.2, 22.414], [6.239, 1.792, 24.425], [7.983, 8.193, 24.001], [9.733, 4.236, 24.372], [6.237, 0.356, 22.9], [4.068, 2.316, 19.815], [9.892, 1.05, 16.952], [7.75, 3.984, 16.905], [8.087, 9.464, 20.281], [6.288, 5.313, 16.353], [0.984, 2.944, 24.004], [6.065, 2.95, 17.691], [2.735, 5.606, 22.905], [9.729, 9.486, 24.372], [7.836, 5.538, 18.589], [1.232, 2.5, 19.266], [0.221, 5.803, 15.068], [1.578, 2.648, 15.514], [1.864, 5.596, 15.719], [7.931, 0.77, 19.328], [6.54, 0.188, 17.24], [1.823, 4.93, 11.822], [4.292, 7.698, 18.779], [2.074, 10.258, 15.87], [2.86, 1.389, 15.42], [4.639, 9.34, 12.818], [8.731, 3.176, 18.465], [5.922, 7.354, 13.802], [9.973, 2.359, 15.063], [4.487, 3.893, 16.585], [6.692, 0.916, 15.066], [8.689, 9.084, 18.149], [4.088, 3.943, 12.63], [9.796, 6.713, 18.56], [0.249, 9.481, 16.784], [6.486, 8.152, 19.988], [0.453, 6.855, 13.394], [7.351, 7.075, 15.22]]}, "notes_on_the_results": {"known_limit": "Where our DFT code holds a lanthanide's 4f shell in the core, it uses pslibrary's PAW files with an added f projector. That projector was set by agreement with VASP, so a repeat in VASP isn't wholly independent. "}, "run_times": ["melt and quench of 2 cells with the learned potential PET-MAD, 64 runs (166 atoms): 2,088 to 6,981 s each on 4 vCPUs (AMD EPYC, Intel Xeon).", "r²SCAN relaxation in our DFT code, 127 runs (166 atoms): 126 to 1,321 s each on 16 vCPUs (AMD EPYC, Intel Xeon).", "HSE06 single point in our DFT code, 4 runs (166 atoms): 553 to 970 s each on 16 vCPUs (AMD EPYC, Intel Xeon)."]}